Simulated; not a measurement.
{"formula": "FeNiPt2", "space_group": "I4/mmm", "property": "plasma frequency and Fermi velocity", "method": {"name": "r²SCAN", "program": "The DFT code and BoltzTraP2 26.3.1", "known_error": "In our tests on 28 metals, its plasma frequencies missed the measured ones by 13% in the median and were mostly too high, most of all in the magnets Fe and FeSn, at 1.7 and 2.6 times the measured."}, "notes": ["BoltzTraP2 interpolated the bands from 851 irreducible k-points. The sums over the Fermi surface are at 300 K, without spin–orbit coupling. The plasma frequency is Drude's, unscreened. All electrons are taken to have one mean free path λ, which isn't calculated. Correlations that make electrons heavier are left out.", "These are the figures of the magnetic order that is given, and can change much with that order.", "The remaining notes are on the crystal's structure and ground state.", "r²SCAN puts the magnetic metals Cr, Fe and Co too low in energy beside many of their compounds, so one that has been made can seem unstable, most of all where that element is among its competing phases.", "r²SCAN can give a metal moments that are too large, or that the real one lacks, and can choose the wrong order."], "caution": "The crystal's structure or ground state is in some doubt; see the notes after the results.", "structure": {"cell": {"a": 3.862, "c": 7.248}, "sites": [["Fe", "2a", 0, 0, 0], ["Ni", "2b", 0, 0, 0.5], ["Pt", "4d", 0, 0.5, 0.25]], "relaxed_in": "r²SCAN", "starting_structure": "a calculated one from the Alexandria database"}, "values": {"plasma_frequency_eV": 6.03, "rms_fermi_velocity_1e5_m_per_s": 4.69, "resistivity_times_mean_free_path_1e-16_ohm_m2": 8.73, "lowest_plasma_frequency_eV": 6.0, "highest_plasma_frequency_eV": 6.04, "resistivity_times_mean_free_path_along_best_axis_1e-16_ohm_m2": 7.94, "resistivity_times_mean_free_path_along_worst_axis_1e-16_ohm_m2": 9.18, "spin_polarisation_of_current_percent": 57}, "ground_state": {"method": "r²SCAN", "program": "dft", "energy_above_hull_meV_per_atom": 17, "magnetic_order": "ferromagnetic"}, "notes_on_the_results": {"notes": ["The plasma frequency is 6.04 eV in the ab plane and 6.00 along c, with a root mean square of 6.03.", "The resistivity times λ is 9.18 × 10⁻¹⁶ Ω m² in the ab plane and 7.94 along c, with a harmonic mean of 8.73.", "The mean plasma frequency is 5.35 eV for the majority spin and 2.79 eV for the minority spin, which add in squares. In these sums the two spins have 0.15 and 0.71 states per eV and atom, with root-mean-square velocities of 10.0 and 2.38 × 10⁵ m/s. With one relaxation time, the current's spin polarisation is 57%, in favour of the majority spin.", "The remaining notes are on the crystal's structure and ground state.", "The crystal lies 17 meV per atom above another structure of this formula, one from the Materials Project in space group P4/mmm."]}, "run_times": {"this_property": ["r²SCAN single point with band energies, 5 runs (4 atoms, 3,888 k-points, spin-polarised): from 12 s (bands at 163 k-points) to 17 s (bands at 851 k-points) on 16 vCPUs (AMD EPYC), summing to 75 s.", "BoltzTraP2, band interpolation and Boltzmann transport, 3 runs (4 atoms, 9 bands): from 20 s (330 irreducible k-points) to 28 s (851 irreducible k-points) on 4 vCPUs (AMD EPYC), summing to 69 s.", "Together these used 25 vCPU-minutes."]}}